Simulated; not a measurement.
{"series": "On LaF₃(0001), one La atom takes one Br after another", "what_changes": "their number", "about": "These values are gathered from the members' own records, and the series may have further members that aren't given here. A pair of members is compared in the methods that have both. The methods disagree on it if two put it in opposite orders, each by more than any stated margin, and it's otherwise too close to tell if one is within that margin. Signs are counted likewise. A percentage is null where the mean size is within the margin. Agreement between methods doesn't show that they're right.", "quantities": [{"quantity": "the energy to take up the last ligand from its acid, in eV", "methods_and_checks": ["A model of a step in thermal atomic layer etching. Materials and reagents are varied systematically, so this pair needn't be a known or workable etch. Each value is the energy of its equation's right side less the left, so a large positive one is a very unfavourable step. What isn't in square brackets is a gas. Each gas is the one written molecule, though some would condense or form dimers, as those of Al and Ga do strongly. Plane-wave PAW DFT, with no zero-point terms. Learned potentials proposed the structures, r²SCAN+rVV10 converged them, and any other method is a single point on those. RPBE has no dispersion term, so can put a state that dispersion binds, as it does a large adsorbed molecule, far too high. This sort missed our check against the temperatures at which chlorosilanes and TiCl₄ begin to etch fluoride powders, which tests only an order. Over 17 cases, the energy of an atom's whole removal from one flat face in r²SCAN+rVV10 put 28 of 38 like pairs (74%) in the measured order, where the mark was 75% and chance gives 50%. Those cases rest on seven slabs, and no other ligand or sort of surface was tested. With two or more ligands on the atom, one search alone can miss a far lower form. "], "members": [{"member": "1", "note": "[surface] + HBr → [La with 1 Br] + HF.", "r²SCAN+rVV10": -0.23, "HSE06-D3(BJ)": -0.42, "rev-vdW-DF2": -0.14, "RPBE": 0.05, "ωB97M-V": -0.29}, {"member": "2", "note": "[La with 1 Br] + HBr → [La with 2 Br] + HF.", "r²SCAN+rVV10": -0.21, "HSE06-D3(BJ)": -0.42, "rev-vdW-DF2": -0.13, "RPBE": 0.06, "ωB97M-V": -0.28}, {"member": "3", "note": "[La with 2 Br] + HBr → [La with 3 Br] + HF.", "r²SCAN+rVV10": -0.18, "HSE06-D3(BJ)": -0.38, "rev-vdW-DF2": -0.09, "RPBE": 0.15, "ωB97M-V": -0.22}], "agreement": {"margin": 0.03, "all methods but RPBE": {"on_each_member's_sign": {"agree": 3, "disagree": 0}, "on_each_pair's_order": {"agree": 1, "disagree": 0, "too_close_to_tell": 2}}, "all methods": {"on_each_member's_sign": {"agree": 0, "disagree": 3}, "on_each_pair's_order": {"agree": 1, "disagree": 0, "too_close_to_tell": 2}}, "HSE06-D3(BJ) against r²SCAN+rVV10": {"on_each_member's_sign": {"agree": 3, "disagree": 0}, "on_each_pair's_order": {"agree": 1, "disagree": 0, "too_close_to_tell": 2}, "mean_difference": -0.2, "mean_absolute_difference_as_percent_of_the_mean_size": 96.8, "mean_absolute_difference_in_changes_between_members_as_percent_of_their_mean_size": 40.0}, "rev-vdW-DF2 against r²SCAN+rVV10": {"on_each_member's_sign": {"agree": 3, "disagree": 0}, "on_each_pair's_order": {"agree": 1, "disagree": 0, "too_close_to_tell": 2}, "mean_difference": 0.0867, "mean_absolute_difference_as_percent_of_the_mean_size": 41.9, "mean_absolute_difference_in_changes_between_members_as_percent_of_their_mean_size": 20.0}, "ωB97M-V against r²SCAN+rVV10": {"on_each_member's_sign": {"agree": 3, "disagree": 0}, "on_each_pair's_order": {"agree": 1, "disagree": 0, "too_close_to_tell": 2}, "mean_difference": -0.0567, "mean_absolute_difference_as_percent_of_the_mean_size": 27.4, "mean_absolute_difference_in_changes_between_members_as_percent_of_their_mean_size": 60.0}, "RPBE against r²SCAN+rVV10": {"on_each_member's_sign": {"agree": 0, "disagree": 3}, "on_each_pair's_order": {"agree": 1, "disagree": 0, "too_close_to_tell": 2}, "mean_difference": 0.293, "mean_absolute_difference_as_percent_of_the_mean_size": 141.9, "mean_absolute_difference_in_changes_between_members_as_percent_of_their_mean_size": 120.0}}}, {"quantity": "the energy for the atom to leave with its ligands, in eV", "methods_and_checks": ["A model of a step in thermal atomic layer etching. Materials and reagents are varied systematically, so this pair needn't be a known or workable etch. Each value is the energy of its equation's right side less the left, so a large positive one is a very unfavourable step. What isn't in square brackets is a gas. Each gas is the one written molecule, though some would condense or form dimers, as those of Al and Ga do strongly. Plane-wave PAW DFT, with no zero-point terms. Learned potentials proposed the structures, r²SCAN+rVV10 converged them, and any other method is a single point on those. RPBE has no dispersion term, so can put a state that dispersion binds, as it does a large adsorbed molecule, far too high. This sort missed our check against the temperatures at which chlorosilanes and TiCl₄ begin to etch fluoride powders, which tests only an order. Over 17 cases, the energy of an atom's whole removal from one flat face in r²SCAN+rVV10 put 28 of 38 like pairs (74%) in the measured order, where the mark was 75% and chance gives 50%. Those cases rest on seven slabs, and no other ligand or sort of surface was tested. With two or more ligands on the atom, one search alone can miss a far lower form. "], "members": [{"member": "1", "note": "[La with 1 Br] → [vacancy] + LaF₂Br.", "r²SCAN+rVV10": 6.45, "HSE06-D3(BJ)": 6.14, "rev-vdW-DF2": 5.48, "RPBE": 2.98, "ωB97M-V": 6.71}, {"member": "2", "note": "[La with 2 Br] → [vacancy] + LaFBr₂.", "r²SCAN+rVV10": 6.66, "HSE06-D3(BJ)": 6.48, "rev-vdW-DF2": 5.69, "RPBE": 2.99, "ωB97M-V": 6.98}, {"member": "3", "note": "[La with 3 Br] → [vacancy] + LaBr₃.", "r²SCAN+rVV10": 6.89, "HSE06-D3(BJ)": 6.82, "rev-vdW-DF2": 5.91, "RPBE": 2.97, "ωB97M-V": 7.27}], "agreement": {"margin": 0.03, "all methods but RPBE": {"on_each_member's_sign": {"agree": 3, "disagree": 0}, "on_each_pair's_order": {"agree": 3, "disagree": 0}}, "all methods": {"on_each_member's_sign": {"agree": 3, "disagree": 0}, "on_each_pair's_order": {"agree": 0, "disagree": 0, "too_close_to_tell": 3}}, "HSE06-D3(BJ) against r²SCAN+rVV10": {"on_each_member's_sign": {"agree": 3, "disagree": 0}, "on_each_pair's_order": {"agree": 3, "disagree": 0}, "mean_difference": -0.187, "mean_absolute_difference_as_percent_of_the_mean_size": 2.8, "mean_absolute_difference_in_changes_between_members_as_percent_of_their_mean_size": 54.5}, "rev-vdW-DF2 against r²SCAN+rVV10": {"on_each_member's_sign": {"agree": 3, "disagree": 0}, "on_each_pair's_order": {"agree": 3, "disagree": 0}, "mean_difference": -0.973, "mean_absolute_difference_as_percent_of_the_mean_size": 14.6, "mean_absolute_difference_in_changes_between_members_as_percent_of_their_mean_size": 2.3}, "ωB97M-V against r²SCAN+rVV10": {"on_each_member's_sign": {"agree": 3, "disagree": 0}, "on_each_pair's_order": {"agree": 3, "disagree": 0}, "mean_difference": 0.32, "mean_absolute_difference_as_percent_of_the_mean_size": 4.8, "mean_absolute_difference_in_changes_between_members_as_percent_of_their_mean_size": 27.3}, "RPBE against r²SCAN+rVV10": {"on_each_member's_sign": {"agree": 3, "disagree": 0}, "on_each_pair's_order": {"agree": 0, "disagree": 0, "too_close_to_tell": 3}, "mean_difference": -3.69, "mean_absolute_difference_as_percent_of_the_mean_size": 55.3, "mean_absolute_difference_in_changes_between_members_as_percent_of_their_mean_size": 102.3}}}, {"quantity": "the energy of the whole removal from this site, in eV", "methods_and_checks": ["A model of a step in thermal atomic layer etching. Materials and reagents are varied systematically, so this pair needn't be a known or workable etch. Each value is the energy of its equation's right side less the left, so a large positive one is a very unfavourable step. What isn't in square brackets is a gas. Each gas is the one written molecule, though some would condense or form dimers, as those of Al and Ga do strongly. Plane-wave PAW DFT, with no zero-point terms. Learned potentials proposed the structures, r²SCAN+rVV10 converged them, and any other method is a single point on those. RPBE has no dispersion term, so can put a state that dispersion binds, as it does a large adsorbed molecule, far too high. This sort missed our check against the temperatures at which chlorosilanes and TiCl₄ begin to etch fluoride powders, which tests only an order. Over 17 cases, the energy of an atom's whole removal from one flat face in r²SCAN+rVV10 put 28 of 38 like pairs (74%) in the measured order, where the mark was 75% and chance gives 50%. Those cases rest on seven slabs, and no other ligand or sort of surface was tested. With two or more ligands on the atom, one search alone can miss a far lower form. "], "members": [{"member": "1", "note": "[surface] + HBr → [vacancy] + LaF₂Br + HF.", "r²SCAN+rVV10": 6.22, "HSE06-D3(BJ)": 5.72, "rev-vdW-DF2": 5.33, "RPBE": 3.04, "ωB97M-V": 6.41}, {"member": "2", "note": "[surface] + 2 HBr → [vacancy] + LaFBr₂ + 2 HF.", "r²SCAN+rVV10": 6.21, "HSE06-D3(BJ)": 5.63, "rev-vdW-DF2": 5.42, "RPBE": 3.11, "ωB97M-V": 6.41}, {"member": "3", "note": "[surface] + 3 HBr → [vacancy] + LaBr₃ + 3 HF.", "r²SCAN+rVV10": 6.27, "HSE06-D3(BJ)": 5.6, "rev-vdW-DF2": 5.55, "RPBE": 3.24, "ωB97M-V": 6.48}], "agreement": {"margin": 0.03, "all methods but RPBE": {"on_each_member's_sign": {"agree": 3, "disagree": 0}, "on_each_pair's_order": {"agree": 0, "disagree": 2, "too_close_to_tell": 1}}, "all methods": {"on_each_member's_sign": {"agree": 3, "disagree": 0}, "on_each_pair's_order": {"agree": 0, "disagree": 2, "too_close_to_tell": 1}}, "HSE06-D3(BJ) against r²SCAN+rVV10": {"on_each_member's_sign": {"agree": 3, "disagree": 0}, "on_each_pair's_order": {"agree": 0, "disagree": 1, "too_close_to_tell": 2}, "mean_difference": -0.583, "mean_absolute_difference_as_percent_of_the_mean_size": 9.4, "mean_absolute_difference_in_changes_between_members_as_percent_of_their_mean_size": 283.3}, "rev-vdW-DF2 against r²SCAN+rVV10": {"on_each_member's_sign": {"agree": 3, "disagree": 0}, "on_each_pair's_order": {"agree": 2, "disagree": 0, "too_close_to_tell": 1}, "mean_difference": -0.8, "mean_absolute_difference_as_percent_of_the_mean_size": 12.8, "mean_absolute_difference_in_changes_between_members_as_percent_of_their_mean_size": 283.3}, "ωB97M-V against r²SCAN+rVV10": {"on_each_member's_sign": {"agree": 3, "disagree": 0}, "on_each_pair's_order": {"agree": 2, "disagree": 0, "too_close_to_tell": 1}, "mean_difference": 0.2, "mean_absolute_difference_as_percent_of_the_mean_size": 3.2, "mean_absolute_difference_in_changes_between_members_as_percent_of_their_mean_size": 33.3}, "RPBE against r²SCAN+rVV10": {"on_each_member's_sign": {"agree": 3, "disagree": 0}, "on_each_pair's_order": {"agree": 2, "disagree": 0, "too_close_to_tell": 1}, "mean_difference": -3.1, "mean_absolute_difference_as_percent_of_the_mean_size": 49.8, "mean_absolute_difference_in_changes_between_members_as_percent_of_their_mean_size": 250.0}}}, {"quantity": "the energy of the whole removal from the bulk crystal, in eV", "methods_and_checks": ["A model of a step in thermal atomic layer etching. Materials and reagents are varied systematically, so this pair needn't be a known or workable etch. Each value is the energy of its equation's right side less the left, so a large positive one is a very unfavourable step. What isn't in square brackets is a gas. Each gas is the one written molecule, though some would condense or form dimers, as those of Al and Ga do strongly. Plane-wave PAW DFT, with no zero-point terms. Learned potentials proposed the structures, r²SCAN+rVV10 converged them, and any other method is a single point on those. RPBE has no dispersion term, so can put a state that dispersion binds, as it does a large adsorbed molecule, far too high. This sort missed our check against the temperatures at which chlorosilanes and TiCl₄ begin to etch fluoride powders, which tests only an order. Over 17 cases, the energy of an atom's whole removal from one flat face in r²SCAN+rVV10 put 28 of 38 like pairs (74%) in the measured order, where the mark was 75% and chance gives 50%. Those cases rest on seven slabs, and no other ligand or sort of surface was tested. With two or more ligands on the atom, one search alone can miss a far lower form. "], "members": [{"member": "1", "note": "[La's share of the crystal] + HBr → LaF₂Br + HF.", "r²SCAN+rVV10": 4.48, "HSE06-D3(BJ)": 4.25, "rev-vdW-DF2": 3.94, "RPBE": 2.37, "ωB97M-V": 4.64}, {"member": "2", "note": "[La's share of the crystal] + 2 HBr → LaFBr₂ + 2 HF.", "r²SCAN+rVV10": 4.48, "HSE06-D3(BJ)": 4.17, "rev-vdW-DF2": 4.02, "RPBE": 2.44, "ωB97M-V": 4.64}, {"member": "3", "note": "[La's share of the crystal] + 3 HBr → LaBr₃ + 3 HF.", "r²SCAN+rVV10": 4.54, "HSE06-D3(BJ)": 4.13, "rev-vdW-DF2": 4.16, "RPBE": 2.57, "ωB97M-V": 4.71}], "agreement": {"margin": 0.03, "all methods but RPBE": {"on_each_member's_sign": {"agree": 3, "disagree": 0}, "on_each_pair's_order": {"agree": 0, "disagree": 3}}, "all methods": {"on_each_member's_sign": {"agree": 3, "disagree": 0}, "on_each_pair's_order": {"agree": 0, "disagree": 3}}, "HSE06-D3(BJ) against r²SCAN+rVV10": {"on_each_member's_sign": {"agree": 3, "disagree": 0}, "on_each_pair's_order": {"agree": 0, "disagree": 2, "too_close_to_tell": 1}, "mean_difference": -0.317, "mean_absolute_difference_as_percent_of_the_mean_size": 7.0, "mean_absolute_difference_in_changes_between_members_as_percent_of_their_mean_size": 300.0}, "rev-vdW-DF2 against r²SCAN+rVV10": {"on_each_member's_sign": {"agree": 3, "disagree": 0}, "on_each_pair's_order": {"agree": 2, "disagree": 0, "too_close_to_tell": 1}, "mean_difference": -0.46, "mean_absolute_difference_as_percent_of_the_mean_size": 10.2, "mean_absolute_difference_in_changes_between_members_as_percent_of_their_mean_size": 266.7}, "ωB97M-V against r²SCAN+rVV10": {"on_each_member's_sign": {"agree": 3, "disagree": 0}, "on_each_pair's_order": {"agree": 2, "disagree": 0, "too_close_to_tell": 1}, "mean_difference": 0.163, "mean_absolute_difference_as_percent_of_the_mean_size": 3.6, "mean_absolute_difference_in_changes_between_members_as_percent_of_their_mean_size": 16.7}, "RPBE against r²SCAN+rVV10": {"on_each_member's_sign": {"agree": 3, "disagree": 0}, "on_each_pair's_order": {"agree": 2, "disagree": 0, "too_close_to_tell": 1}, "mean_difference": -2.04, "mean_absolute_difference_as_percent_of_the_mean_size": 45.3, "mean_absolute_difference_in_changes_between_members_as_percent_of_their_mean_size": 233.3}}}, {"quantity": "the energy to take up the last ligand from another reagent, in eV", "methods_and_checks": ["A model of a step in thermal atomic layer etching. Materials and reagents are varied systematically, so this pair needn't be a known or workable etch. Each value is the energy of its equation's right side less the left, so a large positive one is a very unfavourable step. What isn't in square brackets is a gas. Each gas is the one written molecule, though some would condense or form dimers, as those of Al and Ga do strongly. Plane-wave PAW DFT, with no zero-point terms. Learned potentials proposed the structures, r²SCAN+rVV10 converged them, and any other method is a single point on those. RPBE has no dispersion term, so can put a state that dispersion binds, as it does a large adsorbed molecule, far too high. This sort missed our check against the temperatures at which chlorosilanes and TiCl₄ begin to etch fluoride powders, which tests only an order. Over 17 cases, the energy of an atom's whole removal from one flat face in r²SCAN+rVV10 put 28 of 38 like pairs (74%) in the measured order, where the mark was 75% and chance gives 50%. Those cases rest on seven slabs, and no other ligand or sort of surface was tested. With two or more ligands on the atom, one search alone can miss a far lower form. "], "members": [{"member": "1", "note": "[surface] + SiBr₄ → [La with 1 Br] + SiFBr₃.", "r²SCAN+rVV10": -0.78, "HSE06-D3(BJ)": -0.83, "rev-vdW-DF2": -0.62, "RPBE": -0.4, "ωB97M-V": -0.83}, {"member": "2", "note": "[La with 1 Br] + SiBr₄ → [La with 2 Br] + SiFBr₃.", "r²SCAN+rVV10": -0.76, "HSE06-D3(BJ)": -0.82, "rev-vdW-DF2": -0.61, "RPBE": -0.39, "ωB97M-V": -0.81}, {"member": "3", "note": "[La with 2 Br] + SiBr₄ → [La with 3 Br] + SiFBr₃.", "r²SCAN+rVV10": -0.72, "HSE06-D3(BJ)": -0.78, "rev-vdW-DF2": -0.57, "RPBE": -0.3, "ωB97M-V": -0.76}], "agreement": {"margin": 0.03, "all methods but RPBE": {"on_each_member's_sign": {"agree": 3, "disagree": 0}, "on_each_pair's_order": {"agree": 2, "disagree": 0, "too_close_to_tell": 1}}, "all methods": {"on_each_member's_sign": {"agree": 3, "disagree": 0}, "on_each_pair's_order": {"agree": 2, "disagree": 0, "too_close_to_tell": 1}}, "HSE06-D3(BJ) against r²SCAN+rVV10": {"on_each_member's_sign": {"agree": 3, "disagree": 0}, "on_each_pair's_order": {"agree": 2, "disagree": 0, "too_close_to_tell": 1}, "mean_difference": -0.0567, "mean_absolute_difference_as_percent_of_the_mean_size": 7.5, "mean_absolute_difference_in_changes_between_members_as_percent_of_their_mean_size": 16.7}, "rev-vdW-DF2 against r²SCAN+rVV10": {"on_each_member's_sign": {"agree": 3, "disagree": 0}, "on_each_pair's_order": {"agree": 2, "disagree": 0, "too_close_to_tell": 1}, "mean_difference": 0.153, "mean_absolute_difference_as_percent_of_the_mean_size": 20.4, "mean_absolute_difference_in_changes_between_members_as_percent_of_their_mean_size": 16.7}, "ωB97M-V against r²SCAN+rVV10": {"on_each_member's_sign": {"agree": 3, "disagree": 0}, "on_each_pair's_order": {"agree": 2, "disagree": 0, "too_close_to_tell": 1}, "mean_difference": -0.0467, "mean_absolute_difference_as_percent_of_the_mean_size": 6.2, "mean_absolute_difference_in_changes_between_members_as_percent_of_their_mean_size": 16.7}, "RPBE against r²SCAN+rVV10": {"on_each_member's_sign": {"agree": 3, "disagree": 0}, "on_each_pair's_order": {"agree": 2, "disagree": 0, "too_close_to_tell": 1}, "mean_difference": 0.39, "mean_absolute_difference_as_percent_of_the_mean_size": 51.8, "mean_absolute_difference_in_changes_between_members_as_percent_of_their_mean_size": 83.3}}}, {"quantity": "the energy of the whole removal from this site by that reagent, in eV", "methods_and_checks": ["A model of a step in thermal atomic layer etching. Materials and reagents are varied systematically, so this pair needn't be a known or workable etch. Each value is the energy of its equation's right side less the left, so a large positive one is a very unfavourable step. What isn't in square brackets is a gas. Each gas is the one written molecule, though some would condense or form dimers, as those of Al and Ga do strongly. Plane-wave PAW DFT, with no zero-point terms. Learned potentials proposed the structures, r²SCAN+rVV10 converged them, and any other method is a single point on those. RPBE has no dispersion term, so can put a state that dispersion binds, as it does a large adsorbed molecule, far too high. This sort missed our check against the temperatures at which chlorosilanes and TiCl₄ begin to etch fluoride powders, which tests only an order. Over 17 cases, the energy of an atom's whole removal from one flat face in r²SCAN+rVV10 put 28 of 38 like pairs (74%) in the measured order, where the mark was 75% and chance gives 50%. Those cases rest on seven slabs, and no other ligand or sort of surface was tested. With two or more ligands on the atom, one search alone can miss a far lower form. "], "members": [{"member": "1", "note": "[surface] + SiBr₄ → [vacancy] + LaF₂Br + SiFBr₃.", "r²SCAN+rVV10": 5.67, "HSE06-D3(BJ)": 5.31, "rev-vdW-DF2": 4.85, "RPBE": 2.58, "ωB97M-V": 5.88}, {"member": "2", "note": "[surface] + 2 SiBr₄ → [vacancy] + LaFBr₂ + 2 SiFBr₃.", "r²SCAN+rVV10": 5.12, "HSE06-D3(BJ)": 4.83, "rev-vdW-DF2": 4.45, "RPBE": 2.19, "ωB97M-V": 5.34}, {"member": "3", "note": "[surface] + 3 SiBr₄ → [vacancy] + LaBr₃ + 3 SiFBr₃.", "r²SCAN+rVV10": 4.62, "HSE06-D3(BJ)": 4.39, "rev-vdW-DF2": 4.11, "RPBE": 1.87, "ωB97M-V": 4.87}], "agreement": {"margin": 0.03, "all methods but RPBE": {"on_each_member's_sign": {"agree": 3, "disagree": 0}, "on_each_pair's_order": {"agree": 3, "disagree": 0}}, "all methods": {"on_each_member's_sign": {"agree": 3, "disagree": 0}, "on_each_pair's_order": {"agree": 3, "disagree": 0}}, "HSE06-D3(BJ) against r²SCAN+rVV10": {"on_each_member's_sign": {"agree": 3, "disagree": 0}, "on_each_pair's_order": {"agree": 3, "disagree": 0}, "mean_difference": -0.293, "mean_absolute_difference_as_percent_of_the_mean_size": 5.7, "mean_absolute_difference_in_changes_between_members_as_percent_of_their_mean_size": 12.4}, "rev-vdW-DF2 against r²SCAN+rVV10": {"on_each_member's_sign": {"agree": 3, "disagree": 0}, "on_each_pair's_order": {"agree": 3, "disagree": 0}, "mean_difference": -0.667, "mean_absolute_difference_as_percent_of_the_mean_size": 13.0, "mean_absolute_difference_in_changes_between_members_as_percent_of_their_mean_size": 29.5}, "ωB97M-V against r²SCAN+rVV10": {"on_each_member's_sign": {"agree": 3, "disagree": 0}, "on_each_pair's_order": {"agree": 3, "disagree": 0}, "mean_difference": 0.227, "mean_absolute_difference_as_percent_of_the_mean_size": 4.4, "mean_absolute_difference_in_changes_between_members_as_percent_of_their_mean_size": 3.8}, "RPBE against r²SCAN+rVV10": {"on_each_member's_sign": {"agree": 3, "disagree": 0}, "on_each_pair's_order": {"agree": 3, "disagree": 0}, "mean_difference": -2.92, "mean_absolute_difference_as_percent_of_the_mean_size": 56.9, "mean_absolute_difference_in_changes_between_members_as_percent_of_their_mean_size": 32.4}}}]}